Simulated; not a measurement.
{"formula": "WO3", "space_group": "P-42_1m", "property": "piezoelectric response", "method": {"name": "r²SCAN, from the Berry phases and stresses of strained cells, the Born charges and the vibrations at Γ, at 0 K", "program": "dft", "known_error": "In our tests of r²SCAN on three crystals like wurtzite, d₃₃ was 2 to 20% from the measured one, and a soft crystal's coefficients, or those whose electrons' and atoms' parts largely cancel, can be much further off."}, "notes": ["The values leave out spin–orbit coupling.", "The remaining notes are on the crystal's structure and ground state.", "The gap in r²SCAN is typically 20 to 30% too narrow, by our tests."], "values": {"largest_longitudinal_e_C_per_m2": null, "largest_longitudinal_d_pC_per_N": null, "largest_shear_d_pC_per_N": null, "size_of_hydrostatic_d_pC_per_N": null, "largest_longitudinal_g_mV_m_per_N": null, "largest_thickness_coupling_k2_percent": null, "largest_shear_thickness_coupling_k2_percent": null, "largest_clamped_film_e31f_C_per_m2": null, "largest_harvesting_figure_GPa": null, "e_C_per_m2": null, "d_pC_per_N": null}, "structure": {"cell": {"a": 7.563, "c": 3.901}, "sites": [["W", "4e", 0.2309, 0.7309, 0.0598], ["O", "4e", 0.2438, 0.7438, 0.5093], ["O", "8f", 0.0057, 0.2509, 0.005]], "relaxed_in": "r²SCAN", "starting_structure": "a calculated one from the Materials Project"}, "ground_state": {"method": "r²SCAN", "program": "dft", "energy_above_hull_meV_per_atom": 0, "magnetic_order": "none"}, "notes_on_the_results": {"notes": ["No reliable coefficients were found. A vibration at Γ is imaginary, at 55i cm⁻¹, so in r²SCAN the crystal would distort, unless zero-point motion or heat holds it. The response to a strain is given only at a minimum. That vibration's kinetic energy is 99% O. Moving the atoms along the vibration at 55i cm⁻¹ would lower the space group to P2_12_12."]}, "run_times": {"this_property": ["r²SCAN DFPT Γ-point phonons, permittivity and Born charges with their ground state (16 atoms, 72 k-points, 360-point k-mesh for the field's response in a reduced basis): 3.1 min on 16 vCPUs (AMD EPYC)."]}}